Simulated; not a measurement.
{"formula": "Mg6RhCu5", "space_group": "Cmmm", "property": "relaxed structure and formation energy", "method": {"name": "r²SCAN", "program": "dft", "known_error": "On alloys and other crystals with few anions or none in our tests, it missed measured formation enthalpies by 0.05 eV per atom and volumes by 1.5% on average. Its competing phases and elements may have used any of our builds. Put on one zero, their energies agreed within 0.13 meV per atom in nine of ten, but about one magnetic run in fifty ended in another state."}, "notes": ["A learned potential took the relaxation's first steps, and DFT finished it. No distortion of lower symmetry was looked for, except any that an order of spins or orbitals brings, so the crystal may be unstable against one.", "The hull is built from a list of measured and predicted phases of these elements, in the same method. Most of those were relaxed by a learned potential and then loosely by DFT, which in a few left the potential's cell as it was.", "In our tests the cohesive energies of 22 transition metals missed by 0.4 eV per atom on average, and a compound carries its elements' errors in proportion.", "The states at the Fermi level are averaged over about 0.1 eV.", "A label such as Mg1 counts that element's sites, in the structure's order.", "The formation energy is relative to hcp Mg, fcc Rh and fcc Cu.", "Our list of phases has no other structure of this formula, so none was compared."], "values": {"formation_energy_eV_per_atom": -0.141, "energy_above_hull_meV_per_atom": 63, "cohesive_energy_eV_per_atom": 3.07, "band_gap_eV": 0.0, "states_at_fermi_level_per_eV_per_atom": 0.34, "unenhanced_sommerfeld_coefficient_mJ_per_K2_per_mol_of_atoms": 0.79, "density_g_per_cm3": 5.19, "volume_Å3_per_atom": 15.09, "magnetic_order": "none", "dimensions_of_bonding": 3, "is_polar": false, "nearest_neighbours_Å": {"Mg–Cu": 2.67, "Mg–Rh": 2.67}, "neighbours": {"Mg1": "6 Cu (2 at 2.67, 2 at 2.70 and 2 at 2.73 Å), 2 Rh at 2.69 Å and 6 Mg (1 at 3.07, 1 at 3.10 and 4 at 3.11 Å)", "Mg2": "1 Rh at 2.67 Å, 7 Cu (4 at 2.69, 2 at 2.70 and 1 at 2.73 Å) and 6 Mg (1 at 3.06, 3 at 3.11 and 2 at 3.16 Å)", "Rh": "8 Mg (4 at 2.67 and 4 at 2.69 Å) and 6 Cu (2 at 3.09 and 4 at 3.11 Å)", "Cu1": "8 Mg (4 at 2.69 and 4 at 2.70 Å), 2 Rh at 3.09 Å and 4 Cu at 3.15 Å", "Cu2": "8 Mg (2 at 2.67, 4 at 2.69 and 2 at 2.73 Å), 4 Cu (2 at 3.09 and 2 at 3.16 Å) and 2 Rh at 3.11 Å", "Cu3": "8 Mg (2 at 2.69, 4 at 2.70 and 2 at 2.73 Å) and 6 Cu (2 at 3.08, 2 at 3.09 and 2 at 3.15 Å)"}, "lowest_mixture_of_other_formulas": [{"formula": "MgCu2", "space_group": "Fd-3m", "share_of_atoms": 0.5, "formation_energy_eV_per_atom": -0.126, "structure_is_from": "the Materials Project"}, {"formula": "Mg4RhCu", "space_group": "I422", "share_of_atoms": 0.5, "formation_energy_eV_per_atom": -0.281, "structure_is_by_analogy": true}], "energy_above_that_mixture_meV_per_atom": 63}, "structure": {"cell": {"a": 4.419, "b": 13.287, "c": 6.17}, "sites": [["Mg", "4k", 0, 0, 0.2486], ["Mg", "8n", 0, 0.3349, 0.2478], ["Rh", "2b", 0.5, 0, 0], ["Cu", "2c", 0.5, 0, 0.5], ["Cu", "4i", 0, 0.1647, 0], ["Cu", "4j", 0, 0.1693, 0.5]], "relaxed_in": "r²SCAN", "before_relaxation": {"source": "a calculated one from the Alexandria database", "space_group": "Cmmm", "cell": {"a": 4.392, "b": 13.199, "c": 6.446}, "sites": [["Mg", "4k", 0, 0, 0.2483], ["Mg", "8n", 0, 0.3349, 0.2478], ["Rh", "2b", 0.5, 0, 0], ["Cu", "2c", 0.5, 0, 0.5], ["Cu", "4i", 0, 0.1656, 0], ["Cu", "4j", 0, 0.1702, 0.5]]}}, "notes_on_the_results": {"notes": ["No lower state came from starting with parallel or opposed spins."]}, "run_times": {"relaxation_and_ground_state": ["The learned potential PET-MAD, first guess at the structure, which DFT may not use (12 atoms): 14 s on 4 vCPUs (AMD EPYC).", "r²SCAN single point, 7 runs (12 atoms): from 15 s (200 k-points, light settings) to 38 s (480 k-points) on 4 vCPUs (AMD EPYC), summing to 2.9 min.", "r²SCAN single point, 4 runs (24 atoms, spin-polarised, light settings): from 14 s to 28 s (both of those: 96 k-points) on 16 vCPUs (AMD EPYC), summing to 73 s.", "r²SCAN relaxation, 2 runs (12 atoms, 5 steps): 7 s (192 k-points) and 11 s (480 k-points) on 16 vCPUs (AMD EPYC).", "r²SCAN single point with band energies (12 atoms, 270 k-points, bands at 204 k-points): 10 s on 16 vCPUs (AMD EPYC).", "Together these used 39 vCPU-minutes."]}}